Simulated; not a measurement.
{"formula": "RuRh2Pt6", "space_group": "C2/m", "property": "Mössbauer parameters", "of": {"nucleus": "99Ru"}, "method": {"name": "r²SCAN", "program": "dft", "known_error": "In our tests its isomer shifts missed 11 measured ones by 0.06 mm/s on average, of a range of 1.9."}, "notes": ["The parameters are for atoms at rest. Velocities are for the γ ray of 89.4 keV. The coupling is eQVzz, for the excited level's tabulated quadrupole moment Q of +231 mb (Stone, IAEA, INDC(NDS)-0833, 2021).", "The hyperfine field rests on the calculated magnetic order, leaves out its orbital and dipolar parts, which can be as large, and isn't given as a value. In our tests on two oxides, with parallel spins, it was 0.9 and 2.9 times the measured one.", "The isomer shift is against Ru metal, from the density at the nucleus by a straight line that is fitted to the measured shifts of 11 sites. Four of those are complex ions, which we calculated in salts of our own choice. We haven't compared this nucleus's calculated couplings with measured ones.", "Spin–orbit coupling is left out, which can move the gradients at and beside Pt. In our tests it moved some heavy elements' by next to nothing, and Bi's in Bi₂Se₃ by over half.", "The gradients are those of the magnetic state, whose order, uneven filling of the orbitals or slight distortion can give a site a gradient or an asymmetry that the structure's symmetry forbids.", "Where the asymmetry is near 1, the signs and Vzz's axis say little.", "The remaining notes are on the crystal's structure and ground state.", "The magnetic orders were compared without spin–orbit coupling, which is strong on Ru, and can change which is lowest.", "r²SCAN can give a metal moments that are too large, or that the real one lacks, and can choose the wrong order."], "caution": "Some of these results are doubtful; see the notes after them.", "structure": {"cell": {"a": 8.72, "b": 3.895, "c": 8.259, "beta": 108.53}, "sites": [["Ru", "2a", 0, 0, 0], ["Rh", "4i", 0.3341, 0, 0.4471], ["Pt", "4i", 0.001, 0, 0.3341], ["Pt", "4i", 0.3336, 0, 0.1103], ["Pt", "4i", 0.3343, 0, 0.7767]], "relaxed_in": "r²SCAN", "starting_structure": "a calculated one from the Alexandria database"}, "values": {"sites": {"Ru": {"isomer_shift_mm_per_s": -0.39, "quadrupole_coupling_mm_per_s": 0.08, "Vzz_1e21_V_per_m2": 1.02, "asymmetry": 0.9, "Vzz_axis": "at 45° to its shortest bond (to Pt)", "contact_hyperfine_field_T": null}}}, "ground_state": {"method": "r²SCAN", "program": "dft", "energy_above_hull_meV_per_atom": 24, "magnetic_order": "antiferromagnetic"}, "notes_on_the_results": {"notes": ["At Ru, a coarser mesh of k-points changes the quadrupole coupling by 0.01 mm/s.", "At Ru the calculation gives a contact hyperfine field of size 22.1 T.", "By Löwdin's projections, Ru's d orbitals hold 7.16 electrons, and dxy + dx²−y² − (dxz + dyz)/2 − dz² is +0.03, with z along the axis of Vzz. These counts move charge from anions to cations, so they compare only between sites with like neighbours, and to about 0.03 electron. A positive imbalance makes Vzz more positive, but uneven p orbitals, which aren't counted, often outweigh it.", "The remaining notes are on the crystal's structure and ground state.", "Spin–orbit coupling takes the ground state's largest spin moment from 1.14 to 0.68 μB."]}, "run_times": {"this_property": ["r²SCAN single point with electric field gradients, 2 runs (18 atoms, spin-polarised): 1.9 min (336 k-points) and 3.8 min (704 k-points) on 16 vCPUs (AMD EPYC).", "r²SCAN single point (18 atoms, 360 k-points, spin-polarised): 1.8 min on 16 vCPUs (AMD EPYC).", "Together these used 2.0 vCPU-hours."]}}